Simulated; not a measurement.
{"formula": "SrMnF6", "space_group": "Fm-3m", "property": "band gap", "method": {"name": "HSE06, without phonons or spin–orbit coupling", "program": "dft", "known_error": "In our tests on 44 magnetic insulators of 3d metals, HSE06 missed the measured gap, mostly an edge of absorption, by 0.7 eV on average, and was usually too wide."}, "notes": ["Whether the gap is direct is judged in the zone of the magnetic cell, which is twice as large as the crystal's primitive cell and folds its bands.", "Excitations within a partly filled d shell can absorb light far below this gap.", "The remaining notes are on the crystal's structure and ground state.", "r²SCAN+U can choose the wrong magnetic order, or give one to a crystal that really has none."], "caution": "The crystal's structure or ground state is in some doubt; see the notes after the results.", "values": {"band_gap_eV": 5.8, "gap_type": "direct", "least_direct_gap_eV": 5.8, "sizes_of_the_largest_moments_within_atomic_spheres_μB": {"Mn": 2.52}}, "structure": {"cell": {"a": 8.424}, "sites": [["Sr", "4a", 0, 0, 0], ["Mn", "4b", 0.5, 0.5, 0.5], ["F", "24e", 0.2854, 0, 0]], "relaxed_in": "r²SCAN+U (U = 1.7 eV on Mn)", "starting_structure": "a calculated one from the Alexandria database"}, "ground_state": {"method": "r²SCAN+U", "program": "dft", "energy_above_hull_meV_per_atom": 48, "band_gap_eV": 4.15, "magnetic_order": "antiferromagnetic", "kind_of_order_is_decided_in_this_method": false}, "notes_on_the_results": {"notes": ["The remaining notes are on the crystal's structure and ground state.", "The crystal lies 48 meV per atom above another structure of this formula, one built by analogy with a form of SrCrF₆, in space group R-3m.", "The magnetic order is undecided, since the lowest states are too close to rank with confidence.", "The gap depends on the order: in r²SCAN+U and on the same k-points, another state, with a net moment of 3.0 μB per formula unit, has a gap that is 0.18 eV narrower."]}, "run_times": {"this_property": ["HSE06 single point with band energies (16 atoms, 25 k-points, bands at 5 k-points, spin-polarised): 62 s on 16 vCPUs (Intel Xeon)."]}}